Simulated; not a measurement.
{"formula": "CrI3", "space_group": "C2/m", "property": "electric field gradients and quadrupole couplings", "method": {"name": "r²SCAN+U+rVV10 (U = 1 eV on Cr)", "program": "dft", "known_error": "In our tests on 74 crystals, none a known magnet or with a U, 83 quadrupole couplings lay typically 10% from the measured ones, but small ones can be far off, and in four salts with nearly degenerate d orbitals Fe's Mössbauer splittings were mostly 1.6 to 3 times too large."}, "notes": ["The gradients are for atoms at rest. Vzz is the tensor's principal value of largest size. A coupling is the size of eQVzz/h, for the isotope's tabulated quadrupole moment Q (Stone, IAEA, INDC(NDS)-0833, 2021). A site's number counts its element's sites in the structure's order.", "Spin–orbit coupling is left out, which can move the gradients at and beside I. In our tests it moved some heavy elements' by next to nothing, and Bi's in Bi₂Se₃ by over half.", "The gradients are those of the magnetic state, whose order, uneven filling of the orbitals or slight distortion can give a site a gradient or an asymmetry that the structure's symmetry forbids. Where it makes a site's atoms differ, the largest is given. An NQR line leaves out the hyperfine field of that order, which would split it.", "The remaining notes are on the crystal's structure and ground state.", "In our tests on five chlorides and bromides, the gap in r²SCAN with a U was up to 1.5 eV too narrow.", "With spin–orbit coupling a gap in r²SCAN+U+rVV10 is usually too narrow, so it needn't be nearer the real one than the gap without.", "r²SCAN+U+rVV10 can choose the wrong magnetic order, or give one to a crystal that really has none."], "caution": "The crystal's structure or ground state is in some doubt; see the notes after the results.", "structure": {"cell": {"a": 6.915, "b": 11.972, "c": 7.027, "beta": 108.31}, "sites": [["Cr", "4g", 0, 0.1666, 0], ["I", "4i", 0.2229, 0, 0.2378], ["I", "8j", 0.2498, 0.1756, 0.7657]], "relaxed_in": "r²SCAN+U+rVV10 (U = 1 eV on Cr)", "starting_structure": "a calculated one from the Open Quantum Materials Database"}, "values": {"sites": {"Cr": {"Vzz_1e21_V_per_m2": 0.22, "asymmetry": 0.5, "isotope": "53Cr", "quadrupole_coupling_size_MHz": 0.783, "highest_NQR_line_MHz": 0.408}, "I1": {"Vzz_1e21_V_per_m2": -41.8, "asymmetry": 0.25, "Vzz_axis": "at 90° to its shortest bond (to Cr)", "isotope": "127I", "quadrupole_coupling_size_MHz": 695, "highest_NQR_line_MHz": 206}, "I2": {"Vzz_1e21_V_per_m2": -42.8, "asymmetry": 0.26, "Vzz_axis": "at 90° to its shortest bond (to Cr)", "isotope": "127I", "quadrupole_coupling_size_MHz": 712, "highest_NQR_line_MHz": 211}}}, "ground_state": {"method": "r²SCAN+U+rVV10", "program": "dft", "energy_above_hull_meV_per_atom": 0, "magnetic_order": "ferromagnetic", "kind_of_order_is_decided_in_this_method": false}, "notes_on_the_results": {"notes": ["By Löwdin's projections, I1's p orbital along the axis of Vzz holds 1.93 electrons, and the two across it 1.67 each on average; I2's p orbital along the axis of Vzz holds 1.93 electrons, and the two across it 1.66 each on average. These counts move charge from anions to cations, so they compare only between sites with like neighbours, and to about 0.03 electron. In our tests such counts followed large changes of a gradient, but not always those of about 10%.", "The remaining notes are on the crystal's structure and ground state.", "The magnetic order is undecided, since the lowest states are too close to rank with confidence.", "The gap depends on the order: in r²SCAN+U+rVV10 and on the same k-points, another state, with opposed spins and no net moment, has a gap that is 0.21 eV wider."]}, "run_times": {"this_property": ["r²SCAN+U+rVV10 single point with electric field gradients (8 atoms, 192 k-points, spin-polarised): 37 s on 16 vCPUs (AMD EPYC).", "r²SCAN+U+rVV10 single point (8 atoms, 192 k-points, spin-polarised): 32 s on 16 vCPUs (AMD EPYC).", "Together these used 18 vCPU-minutes."]}}